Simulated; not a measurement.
{"formula": "C9H14O5", "space_group": "P2_1", "property": "Bader charges", "method": {"name": "r²SCAN+rVV10, with Bader's analysis of the density", "program": "our DFT code", "known_error": "In our tests on over 100 crystals, our DFT code's and VASP's mean charges of an element differed by 0.01 e in the median, and by about 0.3 e at most, in perchlorates, where our DFT code's match a calculation with all the electrons."}, "notes": ["Sites are numbered by element in the order of the structure's list, and are given only where an element's atoms differ by 0.05 e or more.", "A Bader charge is not an oxidation state: in a salt it's usually smaller, and in an alloy it also counts how the atoms share the space.", "Our own script averages the atoms' charges, and gives any maximum of the density on a bond between two like atoms of a non-metal or metalloid to those atoms.", "The remaining notes are on the crystal's structure and ground state.", "In a crystal of molecules, the gap in r²SCAN+rVV10 was typically 35 to 45% narrower than by G₀W₀ in our tests."], "structure": {"cell": {"a": 8.191, "b": 5.864, "c": 10.33, "beta": 110.66}, "sites": [["C", "2a", -0.0002, 0, 0.2575], ["C", "2a", 0.0989, 0.4897, 0.6442], ["C", "2a", 0.1527, 0.0904, 0.9022], ["C", "2a", 0.2372, 0.3252, 0.9179], ["C", "2a", 0.2548, 0.3274, 0.6906], ["C", "2a", 0.3327, 0.6851, 0.6251], ["C", "2a", 0.3568, 0.3704, 0.0644], ["C", "2a", 0.3732, 0.4302, 0.6204], ["C", "2a", 0.4349, 0.8791, 0.3151], ["H", "2a", 0.0108, 0.4497, 0.5397], ["H", "2a", 0.079, 0.1544, 0.2759], ["H", "2a", 0.0878, 0.8526, 0.2787], ["H", "2a", 0.072, 0.0797, 0.9665], ["H", "2a", 0.0712, 0.0506, 0.7958], ["H", "2a", 0.2202, 0.1514, 0.6576], ["H", "2a", 0.254, 0.9599, 0.9354], ["H", "2a", 0.2841, 0.3574, 0.1345], ["H", "2a", 0.3653, 0.9778, 0.3686], ["H", "2a", 0.3982, 0.3592, 0.4429], ["H", "2a", 0.413, 0.5406, 0.0725], ["H", "2a", 0.3855, 0.9242, 0.2059], ["H", "2a", 0.4122, 0.6981, 0.3254], ["H", "2a", 0.4617, 0.2447, 0.094], ["O", "2a", 0.1124, 0.5047, 0.8828], ["O", "2a", 0.1772, 0.7129, 0.638], ["O", "2a", 0.3016, 0.37, 0.4775], ["O", "2a", 0.3449, 0.346, 0.8352], ["O", "2a", 0.418, 0.8469, 0.6127]], "relaxed_in": "r²SCAN+rVV10", "starting_structure": "a measured one from the Crystallography Open Database"}, "values": {"mean_charges_e": {"C": 0.5, "H": 0.09, "O": -1.15}, "charges_of_unlike_sites_e": {"C1": 0.53, "C2": 0.38, "C3": -0.04, "C4": 0.98, "C5": 0.52, "C6": 1.64, "C7": 0.0, "C8": 0.56, "C9": -0.03, "H1": 0.08, "H2": 0.07, "H3": 0.03, "H4": 0.06, "H5": 0.01, "H6": 0.08, "H7": 0.04, "H8": 0.02, "H9": 0.04, "H10": 0.63, "H11": 0.05, "H12": 0.05, "H13": 0.05, "H14": 0.03, "O1": -1.12, "O2": -1.12, "O3": -1.16, "O4": -1.12, "O5": -1.25}, "mean_basin_volumes_Å3": {"C": 7.1, "H": 6.3, "O": 15.1}}, "ground_state": {"method": "r²SCAN+rVV10", "program": "our DFT code", "energy_above_hull_meV_per_atom": 190, "magnetic_order": "none"}, "notes_on_the_results": {"notes": ["The basins leave out 2% of the cell, where the density is under 0.001 electrons per bohr³.", "The remaining notes are on the crystal's structure and ground state.", "Its volume ends 6% smaller than in the measured structure from which it began. The calculation leaves out thermal and zero-point expansion."]}, "run_times": {"this_property": ["Our DFT code, r²SCAN+rVV10 single point with Bader charges (56 atoms, 96 k-points): 34 s on 16 vCPUs (AMD EPYC)."]}}